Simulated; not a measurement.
{"formula": "Mg2CdTeSe2", "space_group": "Cmc2_1", "property": "shifts of the vibrations at Γ with pressure", "method": {"name": "harmonic modes at Γ, from force constants by displacements in r²SCAN+rVV10, in cells with 2% less and more volume, with the shape and atoms relaxed", "program": "The DFT code, with our own scripts for the modes and their slopes", "known_error": "In our tests on 14 insulators without moments, half of 62 measured slopes, all under 10 cm⁻¹ per GPa, were met within 0.4, and nine in ten within 1.1."}, "notes": ["A Grüneisen parameter is −d ln ν/d ln V, and a slope is that times the frequency over the bulk modulus, both at zero pressure and 0 K.", "Under 50 cm⁻¹ neither a Grüneisen parameter nor a slope counts as a value, since a small error in the forces can change them much.", "In our tests, two codes' Grüneisen parameters differed by up to 0.15 for lines above 170 cm⁻¹, and mostly by up to 0.4 for those from 90 to 150, and none under 90 was compared. For a line near 90 cm⁻¹ that pressure softens fast, they were −5.9 and −4.4.", "Polar modes are taken at their transverse frequencies.", "The values leave out spin–orbit coupling.", "The remaining notes are on the crystal's structure and ground state.", "The gap in r²SCAN+rVV10 is typically 20 to 30% too narrow, by our tests.", "With spin–orbit coupling a gap in r²SCAN+rVV10 is usually too narrow, so it needn't be nearer the real one than the gap without."], "values": {"highest_mode_slope_cm-1_per_GPa": 9.3, "highest_mode_gruneisen_parameter": 1.49, "least_gruneisen_parameter_of_modes_from_50_cm-1": -1.1, "modes": [{"frequency_cm-1": 40, "symmetry": "A1", "allowed_in": "Raman and infrared", "gruneisen_parameter": null, "slope_cm-1_per_GPa": null, "kinetic_energy_and_motion": "Cd 40%, Te 32%, Se 21%"}, {"frequency_cm-1": 40, "symmetry": "A2", "allowed_in": "Raman", "gruneisen_parameter": null, "slope_cm-1_per_GPa": null, "kinetic_energy_and_motion": "Cd 38%, Se 33%, Te 22%"}, {"frequency_cm-1": 56, "symmetry": "B2", "allowed_in": "Raman and infrared", "gruneisen_parameter": -0.9, "slope_cm-1_per_GPa": -1.0, "kinetic_energy_and_motion": "Cd 57%, Te 33%"}, {"frequency_cm-1": 64, "symmetry": "A1", "allowed_in": "Raman and infrared", "gruneisen_parameter": -1.0, "slope_cm-1_per_GPa": -1.4, "kinetic_energy_and_motion": "Se 44%, Cd 30%"}, {"frequency_cm-1": 72, "symmetry": "A2", "allowed_in": "Raman", "gruneisen_parameter": -0.5, "slope_cm-1_per_GPa": -0.7, "kinetic_energy_and_motion": "Te 48%, Cd 22%, Se 18%"}, {"frequency_cm-1": 73, "symmetry": "B2", "allowed_in": "Raman and infrared", "gruneisen_parameter": -0.7, "slope_cm-1_per_GPa": -1.1, "kinetic_energy_and_motion": "Se 48%, Cd 23%"}, {"frequency_cm-1": 76, "symmetry": "B1", "allowed_in": "Raman and infrared", "gruneisen_parameter": -0.7, "slope_cm-1_per_GPa": -1.1, "kinetic_energy_and_motion": "Te 37%, Cd 35%, Se 16%"}, {"frequency_cm-1": 88, "symmetry": "A1", "allowed_in": "Raman and infrared", "gruneisen_parameter": -1.1, "slope_cm-1_per_GPa": -2.0, "kinetic_energy_and_motion": "Se 58%, Cd 21%, Mg 19%"}, {"frequency_cm-1": 91, "symmetry": "A2", "allowed_in": "Raman", "gruneisen_parameter": -0.8, "slope_cm-1_per_GPa": -1.6, "kinetic_energy_and_motion": "Se 71%, Mg 23%"}, {"frequency_cm-1": 97, "symmetry": "B1", "allowed_in": "Raman and infrared", "gruneisen_parameter": -0.8, "slope_cm-1_per_GPa": -1.7, "kinetic_energy_and_motion": "Se 72%, Mg 23%"}, {"frequency_cm-1": 124, "symmetry": "A1", "allowed_in": "Raman and infrared", "gruneisen_parameter": 1.2, "slope_cm-1_per_GPa": 3.0, "kinetic_energy_and_motion": "Te 59%, Cd 25%"}, {"frequency_cm-1": 131, "symmetry": "B2", "allowed_in": "Raman and infrared", "gruneisen_parameter": 1.1, "slope_cm-1_per_GPa": 3.1, "kinetic_energy_and_motion": "Te 46%, Se 33%, Cd 17%"}, {"frequency_cm-1": 139, "symmetry": "B2", "allowed_in": "Raman and infrared", "gruneisen_parameter": 1.1, "slope_cm-1_per_GPa": 3.2, "kinetic_energy_and_motion": "Te 45%, Cd 45%"}, {"frequency_cm-1": 140, "symmetry": "B1", "allowed_in": "Raman and infrared", "gruneisen_parameter": 1.3, "slope_cm-1_per_GPa": 4.0, "kinetic_energy_and_motion": "Se 68%, Te 20%"}, {"frequency_cm-1": 143, "symmetry": "A2", "allowed_in": "Raman", "gruneisen_parameter": 1.2, "slope_cm-1_per_GPa": 3.5, "kinetic_energy_and_motion": "Se 79%"}, {"frequency_cm-1": 145, "symmetry": "A1", "allowed_in": "Raman and infrared", "gruneisen_parameter": 1.5, "slope_cm-1_per_GPa": 4.6, "kinetic_energy_and_motion": "Te 59%, Cd 37%"}, {"frequency_cm-1": 159, "symmetry": "B2", "allowed_in": "Raman and infrared", "gruneisen_parameter": 1.4, "slope_cm-1_per_GPa": 4.9, "kinetic_energy_and_motion": "Se 61%, Cd 29%; stretches Cd–Se"}, {"frequency_cm-1": 161, "symmetry": "B2", "allowed_in": "Raman and infrared", "gruneisen_parameter": 1.1, "slope_cm-1_per_GPa": 3.7, "kinetic_energy_and_motion": "Se 72%, Te 21%"}, {"frequency_cm-1": 166, "symmetry": "A1", "allowed_in": "Raman and infrared", "gruneisen_parameter": 1.4, "slope_cm-1_per_GPa": 4.9, "kinetic_energy_and_motion": "Se 75%, Cd 22%; stretches Cd–Se"}, {"frequency_cm-1": 169, "symmetry": "A2", "allowed_in": "Raman", "gruneisen_parameter": 1.7, "slope_cm-1_per_GPa": 6.1, "kinetic_energy_and_motion": "Se 61%, Cd 36%; stretches Cd–Se"}, {"frequency_cm-1": 174, "symmetry": "B1", "allowed_in": "Raman and infrared", "gruneisen_parameter": 1.49, "slope_cm-1_per_GPa": 5.5, "kinetic_energy_and_motion": "Se 68%, Cd 30%; stretches Cd–Se"}, {"frequency_cm-1": 247, "symmetry": "A1", "allowed_in": "Raman and infrared", "gruneisen_parameter": 1.4, "slope_cm-1_per_GPa": 7.3, "kinetic_energy_and_motion": "Mg 94%"}, {"frequency_cm-1": 248, "symmetry": "B1", "allowed_in": "Raman and infrared", "gruneisen_parameter": 1.69, "slope_cm-1_per_GPa": 8.8, "kinetic_energy_and_motion": "Mg 81%"}, {"frequency_cm-1": 250, "symmetry": "A2", "allowed_in": "Raman", "gruneisen_parameter": 1.62, "slope_cm-1_per_GPa": 8.6, "kinetic_energy_and_motion": "Mg 83%"}, {"frequency_cm-1": 252, "symmetry": "B2", "allowed_in": "Raman and infrared", "gruneisen_parameter": 1.46, "slope_cm-1_per_GPa": 7.8, "kinetic_energy_and_motion": "Mg 88%"}, {"frequency_cm-1": 275, "symmetry": "A2", "allowed_in": "Raman", "gruneisen_parameter": 2.01, "slope_cm-1_per_GPa": 11.7, "kinetic_energy_and_motion": "Mg 76%, Se 24%; stretches Mg–Se"}, {"frequency_cm-1": 275, "symmetry": "A1", "allowed_in": "Raman and infrared", "gruneisen_parameter": 1.94, "slope_cm-1_per_GPa": 11.3, "kinetic_energy_and_motion": "Mg 76%, Se 24%; stretches Mg–Se"}, {"frequency_cm-1": 276, "symmetry": "B1", "allowed_in": "Raman and infrared", "gruneisen_parameter": 2.03, "slope_cm-1_per_GPa": 11.8, "kinetic_energy_and_motion": "Mg 76%, Se 24%; stretches Mg–Se"}, {"frequency_cm-1": 277, "symmetry": "A1", "allowed_in": "Raman and infrared", "gruneisen_parameter": 1.85, "slope_cm-1_per_GPa": 10.9, "kinetic_energy_and_motion": "Mg 76%, Se 24%; stretches Mg–Se"}, {"frequency_cm-1": 282, "symmetry": "B2", "allowed_in": "Raman and infrared", "gruneisen_parameter": 1.7, "slope_cm-1_per_GPa": 10.1, "kinetic_energy_and_motion": "Mg 77%, Se 23%; stretches Mg–Se"}, {"frequency_cm-1": 285, "symmetry": "B1", "allowed_in": "Raman and infrared", "gruneisen_parameter": 1.42, "slope_cm-1_per_GPa": 8.5, "kinetic_energy_and_motion": "Mg 91%; stretches Mg–Se"}, {"frequency_cm-1": 286, "symmetry": "A2", "allowed_in": "Raman", "gruneisen_parameter": 1.46, "slope_cm-1_per_GPa": 8.8, "kinetic_energy_and_motion": "Mg 91%; stretches Mg–Se"}, {"frequency_cm-1": 295, "symmetry": "B2", "allowed_in": "Raman and infrared", "gruneisen_parameter": 1.49, "slope_cm-1_per_GPa": 9.3, "kinetic_energy_and_motion": "Mg 94%; stretches Mg–Se"}], "bulk_modulus_GPa": 47, "percent_change_of_axes_for_1_percent_of_volume": {"a": 0.33, "b": 0.35, "c": 0.32}}, "structure": {"cell": {"a": 13.077, "b": 7.498, "c": 7.064}, "sites": [["Mg", "8b", 0.1778, 0.156, 0], ["Cd", "4a", 0, 0.3163, 0.4743], ["Te", "4a", 0, 0.3206, 0.8734], ["Se", "8b", 0.1733, 0.1613, 0.3641]], "relaxed_in": "r²SCAN+rVV10", "starting_structure": "a calculated one from the Alexandria database"}, "ground_state": {"method": "r²SCAN+rVV10", "program": "dft", "energy_above_hull_meV_per_atom": 57, "magnetic_order": "none"}, "notes_on_the_results": {"notes": ["A separate calculation of its harmonic spectrum, by frozen waves, found no imaginary mode at its own wavevectors."]}, "run_times": {"this_property": ["r²SCAN+rVV10 relaxation in a fixed cell, 8 runs (12 atoms, 120 k-points): from 22 s (2 steps) to 47 s (4 steps) on 16 vCPUs (AMD EPYC), summing to 4.6 min.", "r²SCAN+rVV10 finite-difference Γ-point phonons with their ground state, 3 runs (12 atoms, 48 k-points): 74 s to 1.9 min each on 16 vCPUs (AMD EPYC), summing to 4.7 min.", "Together these used 2.5 vCPU-hours."]}}